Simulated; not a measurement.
{"formula": "Hf3TiRh2", "space_group": "P4/mmm", "property": "Bader charges", "method": {"name": "r²SCAN, with Bader's analysis of the density", "program": "our DFT code", "known_error": "In our tests on over 100 crystals, our DFT code's and VASP's mean charges of an element differed by 0.01 e in the median, and by about 0.3 e at most, in perchlorates, where our DFT code's match a calculation with all the electrons."}, "notes": ["Sites are numbered by element in the order of the structure's list, and are given only where an element's atoms differ by 0.05 e or more.", "A Bader charge is not an oxidation state: in a salt it's usually smaller, and in an alloy it also counts how the atoms share the space.", "Our own script averages the atoms' charges, and gives any maximum of the density on a bond between two like atoms of a non-metal or metalloid to those atoms.", "Electrons between the atoms, as in an electride, count as an atom's unless the density has a maximum there.", "The values leave out spin–orbit coupling."], "caution": "The crystal's structure or ground state is in some doubt; see the notes after the results.", "structure": {"cell": {"a": 3.312, "c": 9.86}, "sites": [["Hf", "1a", 0, 0, 0], ["Hf", "2g", 0, 0, 0.3217], ["Ti", "1d", 0.5, 0.5, 0.5], ["Rh", "2h", 0.5, 0.5, 0.1563]], "relaxed_in": "r²SCAN", "starting_structure": "a calculated one from the Alexandria database"}, "values": {"mean_charges_e": {"Hf": 1.01, "Ti": 0.39, "Rh": -1.71}, "charges_of_unlike_sites_e": {"Hf1": 1.63, "Hf2": 0.7}, "mean_basin_volumes_Å3": {"Hf": 16.4, "Ti": 14.9, "Rh": 22.0}}, "ground_state": {"method": "r²SCAN", "program": "our DFT code", "energy_above_hull_meV_per_atom": 25, "magnetic_order": "antiferromagnetic"}, "notes_on_the_results": {"notes": ["The remaining notes are on the crystal's structure and ground state.", "Only some starts reach its moments, and DFT often gives such a metal moments that the real one lacks, so this one's may not be real."]}, "run_times": {"this_property": ["Our DFT code, r²SCAN single point with Bader charges (24 atoms, 256 k-points, spin-polarised): 7.7 min on 16 vCPUs (Intel Xeon)."]}}